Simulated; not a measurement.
{"formula": "Ca2MnAl2Si3O12(OH)", "space_group": "P2_1/m", "property": "altermagnetism and spin splitting", "method": {"name": "r²SCAN+U (U = 1.7 eV on Mn)", "program": "dft", "known_error": "Its classing of a given order agreed with a second analysis for all 137 antiferromagnets in our tests, so it is as sure as the calculated order and structure."}, "notes": ["The remaining notes are on the crystal's structure and ground state.", "In our tests on oxides, the gap in r²SCAN with a U missed measured ones by 0.5 eV on average, and was about as often too wide as too narrow.", "r²SCAN+U can choose the wrong magnetic order, or give one to a crystal that really has none."], "values": {"is_altermagnet": false, "largest_spin_moment_within_a_sphere_μB": 3.31}, "structure": {"cell": {"a": 8.834, "b": 5.698, "c": 10.131, "beta": 115.55}, "sites": [["Ca", "2e", 0.2473, 0.25, 0.3482], ["Ca", "2e", 0.4034, 0.25, 0.0713], ["Mn", "2e", 0.2959, 0.25, 0.7219], ["Al", "2a", 0, 0, 0], ["Al", "2c", 0, 0, 0.5], ["H", "2e", 0.0605, 0.25, 0.83], ["Si", "2e", 0.6602, 0.25, 0.4547], ["Si", "2e", 0.6833, 0.25, 0.7734], ["Si", "2e", 0.8138, 0.25, 0.1806], ["O", "2e", 0.0604, 0.25, 0.6322], ["O", "2e", 0.0891, 0.25, 0.934], ["O", "2e", 0.4882, 0.25, 0.3139], ["O", "2e", 0.5295, 0.25, 0.8178], ["O", "2e", 0.6104, 0.25, 0.5941], ["O", "2e", 0.9312, 0.25, 0.0915], ["O", "2e", 0.9554, 0.25, 0.3554], ["O", "4f", 0.2025, 0.5177, 0.1652], ["O", "4f", 0.2295, 0.5102, 0.5316], ["O", "4f", 0.3079, 0.5218, 0.8575]], "relaxed_in": "r²SCAN+U (U = 1.7 eV on Mn)", "starting_structure": "a calculated one from the Materials Project"}, "ground_state": {"method": "r²SCAN+U", "program": "dft", "energy_above_hull_meV_per_atom": 0, "magnetic_order": "antiferromagnetic"}, "notes_on_the_results": {"notes": ["In the calculated order, spins are opposed in all of the Mn–Mn pairs at 5.70 Å and in half at 5.95 Å. The real crystal's pattern can be another.", "It isn't an altermagnet, since a translation takes one spin's atoms to the other's, which makes the two spins' bands the same at every k-point. None of the orders that were searched is one."]}}